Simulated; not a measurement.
{"material": "amorphous SiO₂/largely crystalline HfO₂ with an oxide layer of 50% Ca and 50% Ta", "family": "dipole layers between amorphous silica and largely crystalline hafnia", "design": {"dopant": "Ta", "codopant": "Ca", "share": 50}, "added_cations_1e14_per_cm2": {"Ca": 3.63, "Ta": 3.63}, "method": "Learned potentials made this structure. NEP89 quenched the two films, and PET-MAD relaxed them, and then, with every mass set to 25 u, melted the middle of the stack at 5000 K, held it at 3200 K for 4.5 ps, cooled it to 1400 K in 9 ps and then to 100 K, and relaxed it. r²SCAN at 500 eV (PAW, Γ point, dipole correction) then relaxed it for up to 12 steps, towards 0.12 eV/Å. Atoms tagged 0 stayed where the potentials put them, and those tagged 2 moved as one body. The undoped stacks' and crystalline oxides' values were calculated beforehand in the DFT code, with the same PAW files. A threshold shift is the vacuum step of a blank, which is the same stack with a layer of HfO₂, less this stack's.", "check_against_measurements": "This method missed its check: for six elements, differences between mean shifts were 0.32 V off, where 0.25 was allowed and predicting no change gives 0.44. That supports a large change's direction, and not its size. The other quantities are unchecked. No measured shift was compared for Ca.", "limits": "There is no silicon channel, gate metal or fixed charge, and the layer was put at the interface by hand. The potentials have no explicit long-range electrostatics. PET-MAD's energies favour large dipoles more than r²SCAN's do, so it probably exaggerates differences between layers. The slab's free faces can set its gap. The melt's height is fixed by an assumed volume for each oxide, which the added thickness mostly repeats.", "note": "This is one small glass. Its step scatters from glass to glass by 0.6 to 1.2 V, depending on the layer, so only the mean of many is a prediction. A state's shares are as the DFT code divides it among the atoms, and another division would give other shares.", "zero_of_the_shifts": "The blank only adds HfO₂ to HfO₂, which should shift nothing, yet its vacuum step lies 0.26 ± 0.05 V from that of the stack with no layer, for an unknown cause. So the zero of these shifts is unsure by about that much, and those from the blank were mostly more negative than the measured ones.", "threshold_shift_of_all_cells_V": {"mean": -0.554, "standard_error": 0.076, "cells": 128, "mean_from_the_stack_with_no_layer": -0.289}, "r2SCAN": {"vacuum_step_hafnia_less_silica_eV": -0.575, "slab_gap_eV": 3.85, "highest_filled_state_shares": {"Si": 0.0, "O": 0.95, "Hf": 0.05, "Ca": 0.0, "Ta": 0.0}, "lowest_empty_state_shares": {"Si": 0.0, "O": 0.38, "Hf": 0.14, "Ca": 0.01, "Ta": 0.46}, "threshold_shift_V": -1.042, "largest_force_left_eV_per_angstrom": 0.089, "dopants": {"Ca": {"effective_coordination_number": 5.36, "oxygen_bond_angstrom": 2.379, "share_of_its_oxygens_on_Si": 0.55, "share_of_its_oxygens_on_Hf": 0.55}, "Ta": {"effective_coordination_number": 5.21, "oxygen_bond_angstrom": 1.957, "share_of_its_oxygens_on_Si": 0.3, "share_of_its_oxygens_on_Hf": 0.7}}, "Si_O_Si_bridges": 42, "oxygens_on_one_Si": 12, "O_O_bonds": 0}, "structure_from_the_learned_potentials": {"cell_angstrom": [10.5, 10.5, 29.0], "elements": "Si O Si O O O O O O Si O O O O Si Si O Si O Si O O O O Si O Si Si O O Si O O Si Si Si O O O Si O Si O O O Si Si Si Si O O O O O O O O O O O Si Si O O Si O O Si O O O O Hf O O O O O O O O O O O Hf Hf Hf O Hf O O O O O Hf Hf O O Hf O Hf O O O Hf O O O O Hf Hf O O Hf O O O O Hf Hf O O Hf Hf O O Hf O O Hf O O O Hf Hf O O O Hf O Hf O Hf O O O O O Ca O Ca Ca O O O Ca Ta Ta Ta O O Ta O O O O", "tags": "1110101011001010111000011000011000001001101011011110011011100010000111001111212221121112122211122121222212112221222121112112111221111221122122221111111111111111111111", "positions_angstrom": [[6.7, 9.246, 11.077], [10.452, 0.854, 10.336], [3.103, 9.67, 11.722], [9.895, 1.526, 6.192], [7.465, 3.818, 10.406], [2.95, 8.216, 5.47], [1.469, 7.126, 11.775], [3.954, 6.67, 8.894], [9.508, 9.834, 12.446], [0.154, 2.123, 14.36], [7.539, 0.433, 5.423], [5.524, 9.154, 5.395], [1.014, 5.009, 13.051], [8.316, 4.594, 7.835], [8.788, 8.417, 12.903], [4.426, 3.384, 8.718], [6.835, 0.25, 15.019], [7.209, 4.644, 8.981], [1.945, 2.439, 10.415], [0.412, 2.685, 6.735], [1.203, 8.597, 7.381], [1.874, 0.763, 8.359], [1.94, 2.366, 6.318], [7.694, 8.108, 11.736], [0.798, 6.583, 13.204], [10.326, 4.081, 6.17], [7.068, 9.426, 5.865], [8.041, 10.284, 8.464], [0.317, 2.795, 8.364], [5.644, 8.512, 10.061], [0.148, 0.332, 11.89], [9.375, 7.399, 7.415], [2.1, 6.208, 6.964], [9.219, 7.242, 5.798], [4.06, 9.236, 6.124], [2.875, 1.327, 7.169], [0.128, 1.768, 12.73], [3.12, 4.274, 8.389], [8.546, 5.795, 5.473], [6.965, 5.213, 11.236], [6.121, 10.025, 12.384], [1.636, 7.568, 6.191], [8.156, 8.554, 14.381], [5.764, 4.244, 8.364], [7.041, 6.058, 9.82], [3.367, 2.166, 11.168], [8.265, 1.59, 6.3], [4.286, 8.27, 9.206], [0.475, 6.68, 10.476], [4.468, 2.977, 10.281], [7.592, 10.158, 10.014], [0.289, 7.352, 5.265], [3.415, 0.221, 6.125], [9.812, 5.677, 10.753], [3.179, 8.831, 10.293], [9.588, 9.929, 8.129], [7.744, 5.128, 12.669], [3.763, 0.632, 11.326], [9.807, 7.189, 13.062], [7.849, 1.303, 7.879], [10.303, 8.498, 8.178], [2.657, 5.803, 8.439], [1.614, 5.855, 9.634], [7.112, 9.356, 7.497], [8.732, 4.411, 6.291], [4.313, 8.902, 7.676], [8.168, 8.371, 5.264], [0.971, 1.68, 9.361], [1.552, 10.07, 12.036], [0.066, 8.051, 9.703], [4.19, 2.051, 7.815], [7.878, 3.098, 5.799], [6.066, 5.039, 13.879], [9.672, 3.395, 14.612], [0.696, 5.96, 20.14], [8.795, 0.32, 17.717], [0.646, 4.248, 23.736], [1.88, 3.707, 18.836], [4.147, 4.249, 23.736], [0.647, 9.498, 23.736], [9.399, 1.839, 21.726], [4.112, 0.629, 20.038], [5.424, 8.714, 18.828], [7.647, 9.496, 23.735], [8.731, 10.053, 15.724], [1.664, 3.168, 17.01], [5.988, 6.882, 19.526], [4.148, 9.497, 23.736], [2.297, 7.0, 19.258], [5.898, 9.814, 21.916], [5.896, 1.841, 21.726], [9.398, 9.814, 21.915], [9.385, 6.398, 15.786], [7.478, 4.769, 15.682], [9.315, 6.519, 19.565], [2.396, 8.347, 23.307], [4.144, 7.057, 23.674], [4.45, 9.453, 15.891], [9.398, 3.097, 23.308], [8.968, 5.198, 18.046], [4.148, 5.682, 22.206], [7.649, 4.248, 23.736], [7.65, 7.056, 23.676], [4.149, 1.807, 23.683], [7.239, 9.677, 18.6], [2.397, 4.566, 21.918], [6.209, 6.235, 17.61], [5.913, 6.824, 14.745], [9.398, 4.561, 21.914], [5.898, 3.097, 23.309], [9.398, 8.346, 23.307], [7.496, 2.842, 18.812], [0.647, 7.055, 23.68], [4.149, 0.435, 22.21], [2.392, 7.093, 21.722], [4.09, 6.201, 19.878], [0.648, 1.806, 23.682], [1.673, 2.483, 14.892], [7.374, 6.902, 16.076], [3.965, 10.078, 18.048], [2.399, 1.844, 21.728], [10.047, 2.795, 17.361], [9.251, 1.734, 19.059], [2.397, 3.099, 23.311], [0.606, 1.264, 19.841], [7.906, 8.046, 19.52], [2.555, 2.055, 19.649], [5.899, 4.565, 21.918], [5.898, 7.09, 21.724], [5.914, 1.916, 19.642], [3.524, 3.631, 16.315], [2.704, 8.882, 19.018], [5.792, 0.628, 18.057], [7.649, 0.432, 22.209], [0.647, 5.684, 22.206], [1.509, 7.151, 14.549], [10.439, 8.882, 16.007], [7.648, 1.806, 23.678], [0.649, 0.434, 22.209], [7.522, 5.658, 20.157], [7.65, 5.681, 22.207], [9.401, 7.09, 21.724], [5.897, 8.347, 23.306], [2.399, 9.818, 21.919], [7.709, 0.547, 20.078], [5.46, 5.276, 11.869], [7.598, 8.699, 16.88], [10.038, 0.849, 15.066], [3.675, 7.32, 15.177], [3.919, 5.069, 14.004], [5.734, 3.97, 17.296], [9.703, 4.031, 12.157], [4.19, 1.234, 14.268], [0.742, 4.921, 16.398], [3.245, 3.028, 12.519], [3.101, 5.254, 11.824], [3.695, 3.156, 14.473], [0.586, 7.219, 16.414], [5.23, 10.228, 14.248], [4.514, 3.137, 19.164], [5.584, 3.274, 14.662], [9.347, 4.42, 16.387], [2.412, 6.955, 17.155], [3.792, 9.068, 13.072], [2.663, 1.236, 17.771], [0.093, 7.444, 18.246]]}, "structure_after_r2SCAN": {"cell_angstrom": [10.5, 10.5, 29.0], "elements": "Si O Si O O O O O O Si O O O O Si Si O Si O Si O O O O Si O Si Si O O Si O O Si Si Si O O O Si O Si O O O Si Si Si Si O O O O O O O O O O O Si Si O O Si O O Si O O O O Hf O O O O O O O O O O O Hf Hf Hf O Hf O O O O O Hf Hf O O Hf O Hf O O O Hf O O O O Hf Hf O O Hf O O O O Hf Hf O O Hf Hf O O Hf O O Hf O O O Hf Hf O O O Hf O Hf O Hf O O O O O Ca O Ca Ca O O O Ca Ta Ta Ta O O Ta O O O O", "tags": "1110101011001010111000011000011000001001101011011110011011100010000111001111212221121112122211122121222212112221222121112112111221111221122122221111111111111111111111", "positions_angstrom": [[6.644, 9.288, 11.039], [10.409, 0.848, 10.275], [3.023, 9.68, 11.662], [9.895, 1.526, 6.192], [7.435, 3.898, 10.41], [2.95, 8.216, 5.47], [1.443, 7.134, 11.712], [3.954, 6.67, 8.894], [9.42, 9.88, 12.392], [0.036, 2.207, 14.242], [7.539, 0.433, 5.423], [5.524, 9.154, 5.395], [0.921, 5.025, 12.951], [8.316, 4.594, 7.835], [8.718, 8.446, 12.82], [4.426, 3.384, 8.718], [6.708, 0.283, 14.921], [7.202, 4.677, 8.964], [1.915, 2.45, 10.387], [0.412, 2.685, 6.735], [1.203, 8.597, 7.381], [1.874, 0.763, 8.359], [1.94, 2.366, 6.318], [7.627, 8.128, 11.657], [0.73, 6.6, 13.118], [10.326, 4.081, 6.17], [7.068, 9.426, 5.865], [8.041, 10.284, 8.464], [0.317, 2.795, 8.364], [5.596, 8.543, 10.037], [0.08, 0.35, 11.833], [9.375, 7.399, 7.415], [2.1, 6.208, 6.964], [9.219, 7.242, 5.798], [4.06, 9.236, 6.124], [2.875, 1.327, 7.169], [0.047, 1.803, 12.633], [3.12, 4.274, 8.389], [8.546, 5.795, 5.473], [6.902, 5.327, 11.176], [6.05, 10.076, 12.319], [1.636, 7.568, 6.191], [8.047, 8.586, 14.274], [5.764, 4.244, 8.364], [7.011, 6.12, 9.735], [3.328, 2.181, 11.138], [8.265, 1.59, 6.3], [4.252, 8.275, 9.194], [0.443, 6.688, 10.432], [4.463, 2.963, 10.272], [7.558, 10.192, 9.997], [0.289, 7.352, 5.265], [3.415, 0.221, 6.125], [9.758, 5.702, 10.656], [3.113, 8.843, 10.236], [9.588, 9.929, 8.129], [7.659, 5.255, 12.612], [3.695, 0.642, 11.287], [9.762, 7.244, 12.938], [7.849, 1.303, 7.879], [10.303, 8.498, 8.178], [2.657, 5.803, 8.439], [1.581, 5.857, 9.596], [7.112, 9.356, 7.497], [8.732, 4.411, 6.291], [4.313, 8.902, 7.676], [8.168, 8.371, 5.264], [0.954, 1.674, 9.346], [1.476, 10.074, 11.989], [0.052, 8.081, 9.702], [4.19, 2.051, 7.815], [7.878, 3.098, 5.799], [5.951, 5.119, 13.782], [9.552, 3.491, 14.441], [0.429, 6.075, 19.932], [8.598, 0.432, 17.539], [0.391, 4.368, 23.526], [1.656, 3.8, 18.695], [3.892, 4.369, 23.526], [0.392, 9.618, 23.527], [9.144, 1.959, 21.517], [3.88, 0.733, 19.832], [5.188, 8.834, 18.624], [7.392, 9.617, 23.526], [8.637, 10.112, 15.594], [1.501, 3.279, 16.863], [5.741, 7.01, 19.327], [3.894, 9.617, 23.526], [2.059, 7.119, 19.121], [5.643, 9.934, 21.707], [5.641, 1.961, 21.517], [9.144, 9.934, 21.706], [9.266, 6.48, 15.549], [7.33, 4.86, 15.5], [9.058, 6.685, 19.368], [2.142, 8.467, 23.097], [3.889, 7.177, 23.464], [4.28, 9.505, 15.774], [9.143, 3.218, 23.099], [8.674, 5.434, 17.78], [3.893, 5.802, 21.996], [7.395, 4.368, 23.527], [7.395, 7.176, 23.467], [3.894, 1.927, 23.474], [6.999, 9.8, 18.389], [2.142, 4.686, 21.708], [5.951, 6.362, 17.403], [5.808, 6.921, 14.597], [9.143, 4.682, 21.704], [5.643, 3.217, 23.1], [9.143, 8.466, 23.098], [7.277, 2.955, 18.626], [0.393, 7.176, 23.471], [3.894, 0.555, 22.001], [2.137, 7.213, 21.513], [3.852, 6.321, 19.697], [0.393, 1.927, 23.472], [1.546, 2.555, 14.778], [7.261, 6.983, 15.941], [3.732, 10.178, 17.874], [2.144, 1.965, 21.519], [9.839, 2.946, 17.227], [9.02, 1.838, 18.893], [2.143, 3.219, 23.101], [0.369, 1.336, 19.672], [7.642, 8.196, 19.369], [2.313, 2.136, 19.468], [5.644, 4.685, 21.709], [5.644, 7.21, 21.515], [5.683, 2.028, 19.44], [3.359, 3.764, 16.211], [2.462, 9.003, 18.843], [5.556, 0.747, 17.85], [7.394, 0.552, 21.999], [0.392, 5.804, 21.997], [1.437, 7.179, 14.449], [10.35, 8.973, 15.794], [7.393, 1.926, 23.469], [0.394, 0.554, 22.0], [7.28, 5.782, 19.937], [7.395, 5.801, 21.997], [9.146, 7.21, 21.515], [5.643, 8.467, 23.097], [2.144, 9.938, 21.71], [7.467, 0.659, 19.873], [5.381, 5.363, 11.756], [7.49, 8.764, 16.746], [9.886, 0.977, 14.986], [3.582, 7.34, 15.129], [3.823, 5.132, 13.902], [5.575, 4.089, 17.146], [9.568, 4.069, 12.05], [4.078, 1.293, 14.192], [0.574, 5.029, 16.266], [3.179, 3.076, 12.46], [3.032, 5.284, 11.738], [3.593, 3.215, 14.401], [0.434, 7.292, 16.261], [5.104, 10.27, 14.161], [4.297, 3.251, 18.972], [5.471, 3.349, 14.607], [9.186, 4.518, 16.211], [2.238, 7.022, 17.037], [3.723, 9.073, 12.993], [2.42, 1.354, 17.578], [-0.132, 7.587, 18.055]]}, "run_times": ["melt and quench of 2 cells with the learned potential PET-MAD, 64 runs (166 atoms): 2,098 to 5,606 s each on 4 vCPUs (AMD EPYC, Intel Xeon).", "r²SCAN relaxation, 128 runs (166 atoms): 123 to 838 s each on 16 vCPUs (AMD EPYC, Intel Xeon).", "HSE06 single point, 4 runs (166 atoms): 647 to 908 s each on 16 vCPUs (AMD EPYC, Intel Xeon)."]}